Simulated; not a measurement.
{"formula": "CaYAsS", "space_group": "R3m", "property": "elastic stiffness", "method": {"name": "r²SCAN, from the stresses under strains of about 1% with the atoms relaxed, at 0 K", "program": "dft", "known_error": "In our tests of r²SCAN on semiconductors and insulators without moments, the bulk modulus was typically 6% from the measured one (167 crystals), and the shear modulus 4%, mostly too high (57)."}, "notes": ["The constants are the independent ones, in Voigt's notation, with x along a and y in the plane of a and b.", "The first three moduli are a polycrystal's, as Hill's means of Reuss's and Voigt's bounds, and they give the sound speeds and the Debye temperature. The hydrostatic bulk modulus is a single crystal's, in the limit of zero pressure. The minimum conductivity is Cahill's estimate of what vibrations alone would carry in the same solid fully disordered, at high temperature, and isn't the crystal's.", "An elastically stable crystal can still have unstable vibrations."], "values": {"bulk_modulus_GPa": 66.2, "shear_modulus_GPa": 46.7, "young_modulus_GPa": 113, "poisson_ratio": 0.21, "elastically_stable": true, "elastic_constants_GPa": {"C11": 129, "C12": 34.3, "C13": 38.7, "C33": 115, "C44": 51.3, "C14": 8.1}, "density_g_per_cm3": 4.04, "hydrostatic_bulk_modulus_GPa": 66.1, "bulk_modulus_bounds_GPa": [66.1, 66.3], "shear_modulus_bounds_GPa": [46.0, 47.4], "universal_anisotropy_index": 0.16, "bulk_over_shear_modulus": 1.42, "young_moduli_along_x_y_z_GPa": [110, 110, 96.3], "linear_compressibilities_along_x_y_z_per_TPa": [4.82, 4.82, 5.47], "longitudinal_sound_speed_km_per_s": 5.64, "transverse_sound_speed_km_per_s": 3.4, "mean_sound_speed_km_per_s": 3.76, "debye_temperature_K": 387, "minimum_lattice_thermal_conductivity_W_per_m_K": 0.83}, "structure": {"cell": {"a": 4.091, "c": 20.085}, "sites": [["Ca", "3a", 0, 0, 0], ["Y", "3a", 0, 0, 0.4978], ["As", "3a", 0, 0, 0.7533], ["S", "3a", 0, 0, 0.2468]], "relaxed_in": "r²SCAN", "starting_structure": "a calculated one from the Alexandria database"}, "ground_state": {"method": "r²SCAN", "program": "dft", "energy_above_hull_meV_per_atom": 86, "magnetic_order": "none"}, "notes_on_the_results": {"notes": ["The remaining notes are on the crystal's structure and ground state.", "At its size, the gap in r²SCAN is typically 20 to 40% too narrow, by our tests, and can be under half the real one."]}, "run_times": {"this_property": ["r²SCAN relaxation in a fixed cell for the elastic constants, 4 runs (4 atoms, 500 k-points): from 11 s (3 steps) to 15 s (4 steps) on 16 vCPUs (AMD EPYC), summing to 54 s."]}}